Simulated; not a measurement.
{"formula": "RbZnInBr4", "space_group": "P2_1/m", "property": "effective masses", "method": {"name": "r²SCAN+rVV10 without spin–orbit coupling or phonons, as the bare bands' conductivity masses, averaged over each edge's carriers at 300 K", "program": "The DFT code and BoltzTraP2 26.3.1", "known_error": "In our tests against HSE06 with spin–orbit coupling, r²SCAN's mean masses were 8% off for the electrons of 12 semiconductors and 13% off for the holes of nine, which were mostly too light."}, "notes": ["A carrier's mass is the harmonic mean over directions.", "The distance to the next band is the least at one k-point, among the states within 0.1 eV of the edge.", "Spin–orbit coupling on its heavy atoms can change the masses markedly.", "Spin–orbit coupling splits a degenerate valence top, and can make the holes' density-of-states mass lighter.", "Coordinates of k are in the reciprocal axes of the conventional cell.", "The remaining notes are on the crystal's structure and ground state.", "The gap of a halide in r²SCAN+rVV10 is typically 25 to 35% too narrow, by our tests."], "structure": {"cell": {"a": 7.049, "b": 7.305, "c": 9.407, "beta": 109.04}, "sites": [["Rb", "2e", 0.2002, 0.25, 0.0324], ["Zn", "2e", 0.8023, 0.25, 0.2258], ["In", "2e", 0.2856, 0.25, 0.5746], ["Br", "2e", 0.5732, 0.25, 0.3637], ["Br", "2e", 0.6508, 0.25, 0.956], ["Br", "4f", 0.0314, 0.5054, 0.2956]], "relaxed_in": "r²SCAN+rVV10", "starting_structure": "a calculated one from the Alexandria database"}, "values": {"electron_mass_mₑ": 0.68, "electron_masses_by_direction_mₑ": {"along [10−1]": 0.43, "along b": 0.7, "at 16° from [101]": 1.6}, "electron_density_of_states_mass_mₑ": 0.77, "effective_density_of_conduction_states_at_300_K_per_cm3": 1.7e+19, "conduction_bottom_at": "zone-boundary point k = (0, 0, 0.5)", "distance_to_the_next_conduction_band_eV": 0.57, "hole_mass_mₑ": 1.6, "hole_masses_by_direction_mₑ": {"along b": 1.1, "at 4° from the normal to the ab plane": 1.4, "at 4° from a": 3.5}, "hole_density_of_states_mass_mₑ": 2.5, "effective_density_of_valence_states_at_300_K_per_cm3": 1e+20, "valence_top_at": "zone-boundary point k = (0, 0.5, 0.5)", "distance_to_the_next_valence_band_eV": 0.0}, "ground_state": {"method": "r²SCAN+rVV10", "program": "dft", "energy_above_hull_meV_per_atom": 9, "magnetic_order": "none"}, "notes_on_the_results": {"notes": ["Two bands meet at the valence top, to within 5 meV."]}, "run_times": {"this_property": ["r²SCAN+rVV10 single point with band energies, 6 runs (14 atoms, 24 k-points): from 9 s (bands at 39 k-points) to 38 s (bands at 320 k-points) on 16 vCPUs (Intel Xeon), summing to 2.3 min.", "r²SCAN+rVV10 single point with band energies (14 atoms, 24 k-points, bands at 1 k-point): 11 s on 4 vCPUs (Intel Xeon).", "BoltzTraP2, band interpolation and Boltzmann transport (14 atoms, 4 bands, 623 irreducible k-points): 17 s on 4 vCPUs (AMD EPYC).", "Together these used 39 vCPU-minutes."]}}